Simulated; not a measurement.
{"formula": "I", "space_group": "Cmce", "property": "a calculation that gave no result", "of": "the electronic and static permittivities, Born charges and optical vibrations at Γ", "method": {"name": "the dielectric response, starting from the crystal as relaxed in HSE06", "program": "our DFT code", "in_general": "Perturbation theory gives the electronic permittivity and Born charges, without dispersion corrections. Where it can't take the ground state's functional, the crystal is relaxed in another. Harmonic vibrations give the ions' part. Against measurements, r²SCAN's electronic permittivity was typically 5% off (HSE06's 2%), at worst 31% high or 66% low, and the top frequency 3%. Across 120 crystals, r²SCAN's static permittivity was typically 4% off below 20, and 21% above. Our DFT code gives the electrons' response and force constants. A repeat uses VASP. Our own scripts take slopes where VASP gives only forces or Berry phases, impose symmetry and sum rules, find the modes, and apply Gonze and Lee's formulas."}, "notes": ["Its times may leave out other runs that it had begun."], "structure": {"cell": {"a": 8.435, "b": 4.696, "c": 9.916}, "sites": [["I", "8f", 0, 0.1469, 0.1185]], "relaxed_in": "HSE06", "starting_structure": "a measured one from the Crystallography Open Database"}, "notes_on_the_results": {"notes": ["It was stopped before it finished."]}, "run_times": {"this_calculation": ["Our DFT code, HSE06 DFPT Γ-point phonons with their ground state (4 atoms, 108 k-points): 11 min on 16 vCPUs (AMD EPYC).", "Our DFT code, r²SCAN DFPT Γ-point phonons with their ground state, 2 runs (4 atoms): 24 s (108 k-points) and 55 s (120 k-points) on 16 vCPUs (AMD EPYC).", "Our DFT code, HSE06 single point (4 atoms, 48 k-points): 68 s on 16 vCPUs (Intel Xeon).", "Our DFT code, HSE06 DFPT permittivity and Born charges with their ground state (4 atoms, 48 k-points): 16 min on 16 vCPUs (AMD EPYC).", "Our DFT code, HSE06 DFPT permittivity and Born charges with their ground state, unfinished (4 atoms, 192 k-points): 5.0 h on 16 vCPUs (AMD EPYC).", "Together these used 88 vCPU-hours."]}}